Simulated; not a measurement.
{"formula": "Fe2AlGe", "space_group": "Pm-3m", "property": "Bader charges", "method": {"name": "r²SCAN, with Bader's analysis of the density", "program": "our DFT code", "known_error": "In our tests on over 100 crystals, our DFT code's and VASP's mean charges of an element differed by 0.01 e in the median, and by about 0.3 e at most, in perchlorates, where our DFT code's match a calculation with all the electrons."}, "notes": ["Sites are numbered by element in the order of the structure's list, and are given only where an element's atoms differ by 0.05 e or more.", "A range is over the atoms of one site, which the magnetic order or its distortion makes unlike.", "A Bader charge is not an oxidation state: in a salt it's usually smaller, and in an alloy it also counts how the atoms share the space.", "Our own script averages the atoms' charges, and gives any maximum of the density on a bond between two like atoms of a non-metal or metalloid to those atoms.", "Electrons between the atoms, as in an electride, count as an atom's unless the density has a maximum there.", "The remaining notes are on the crystal's structure and ground state.", "r²SCAN puts the magnetic metals Cr, Fe and Co too low in energy beside many of their compounds, so one that has been made can seem unstable, most of all where that element is among its competing phases.", "r²SCAN can give a metal moments that are too large, or that the real one lacks, and can choose the wrong order."], "caution": "The crystal's structure or ground state is in some doubt; see the notes after the results.", "values": {"mean_charges_e": {"Fe": -0.8, "Al": 1.79, "Ge": -0.2}, "charges_of_unlike_sites_e": {"Fe": {"from": -1.02, "to": -0.44}, "Al1": 1.7, "Al2": 1.81, "Ge1": -0.03, "Ge2": -0.25}, "mean_basin_volumes_Å3": {"Fe": 14.2, "Al": 6.1, "Ge": 13.5}}, "structure": {"cell": {"a": 5.768}, "sites": [["Fe", "8g", 0.256, 0.256, 0.256], ["Al", "1a", 0, 0, 0], ["Al", "3d", 0.5, 0, 0], ["Ge", "1b", 0.5, 0.5, 0.5], ["Ge", "3c", 0, 0.5, 0.5]], "relaxed_in": "r²SCAN", "starting_structure": "a calculated one from the Open Quantum Materials Database"}, "ground_state": {"method": "r²SCAN", "program": "our DFT code", "energy_above_hull_meV_per_atom": 195, "magnetic_order": "ferrimagnetic", "kind_of_order_is_decided_in_this_method": false}, "notes_on_the_results": {"notes": ["The remaining notes are on the crystal's structure and ground state.", "The magnetic order is undecided, since the lowest states are too close to rank with confidence.", "In its magnetic order, a distortion strains the crystal by up to 0.2% and shifts atoms by up to 0.08 Å, which is averaged out in the structure that is given."]}, "run_times": {"this_property": ["Our DFT code, r²SCAN single point with Bader charges (16 atoms, 500 k-points, spin-polarised): 92 s on 16 vCPUs (AMD EPYC)."]}}